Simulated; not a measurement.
{"fragment": "AlH(CH3)", "formula": "AlCH4", "covered_by": "N(CH3)2*, 5 in the cell, or 4.3 a nm²", "face": "Al₃Sc(111)", "about": "Part of a network of reactions for the thermal atomic layer deposition of Al3Sc on itself. The slab was cut from the crystal at rev-vdW-DF2's lattice (a = 4.094 Å), and is 7.3 Å thick, with its lowest 50% of atoms held and Al and Sc outermost. In rev-vdW-DF2 it had the lowest surface energy of 9 endings of 5 low-index faces that aren't polar, each in its smallest cell, at chemical potentials midway between those of the film's equilibria with its two neighbouring solids. In rev-vdW-DF2's tests of this slab with Cl, CO and an adatom, a finer k-mesh than the energies' moved an energy of adsorption by up to 0.03 eV (2.3%), a wider cell (where the site was the same) by 0.04 eV (2.8%), and more held layers by 0.11 eV (7.6%), where the percentages are of those energies' mean size.", "method": "Plane-wave PAW DFT in our DFT code. rev-vdW-DF2 made the structures and vibrations, from starts that learned potentials proposed, and r²SCAN+rVV10, optB88-vdW and RPBE are single points on those structures. optB88-vdW is close kin to rev-vdW-DF2, so their agreement shows little. RPBE has no dispersion, so it binds large fragments too weakly, to the slab and to each other. A star marks what is adsorbed. Energies are electronic, with no zero-point energy unless they say so. PET-MAD ran with D3 dispersion. The slab is Al48Sc16, with its lowest 32 atoms held, in a cell of 1.16 nm² by 25 Å, with a dipole correction. Its k-mesh is 2×2 shifted for structures and 3×3 shifted for energies, which are extrapolated from a Gaussian smearing of 0.2 eV. Each energy had a search for lower electronic states. rev-vdW-DF2's also tested for a magnet, and the other methods have spin only where it found one. In a bond or a structure the slab's atoms are marked (s) and the layer's (l), and z is from the slab's highest atom under the layer alone. Atoms count as bonded within 1.22 times the sum of their covalent radii plus 0.1 Å, and hollows of different stacking aren't told apart. Wavenumbers are with the slab held still, so by the reduced mass the stretch of a bond to one of its atoms is too low, by up to about half where that atom is much the lighter. The layer is held still too, so the stretch of a heavy atom's bond to one of its light atoms can be several times too low. The layer's copies are spectators, and whatever the equation names is added to them. Every structure has that same count, which stay whole on the slab but are arranged anew, and its energy is taken against the layer alone, as its own search arranged it, which needn't be the lowest way. What is added can squeeze the spectators into the rest of a small cell, which can cost more than on a wide face at this coverage. Only a metal atom that is added, bare or in a complex, may bond to spectators, and not if one of its ligands is their like. Any other bond to one counts as another species, and so as another step. Whether such a layer would form, or last at a process's temperature, isn't tested here.", "the_layer_alone_in_rev-vdW-DF2": {"copies_by_their_bonds": {"N to 1 Al and 1 Sc": 4, "N to 1 Sc": 1}}, "known_errors": ["Against 9 binding energies of H, O and small molecules on Ru, Rh and Ir, derived from measurements, the mean absolute error was 0.33 eV (29% of the mean size) in rev-vdW-DF2, 0.49 (43%) in r²SCAN+rVV10, 0.33 (29%) in optB88-vdW and 0.29 (25%) in RPBE. In rev-vdW-DF2, all of them were too strong. RPBE's error is mostly that of NH₃ and two alkanes, which it binds too weakly or not at all. In rev-vdW-DF2, 7 differences between them of over 0.2 eV (0.61 on average) were 25% off, and 100% had the right sign. So rev-vdW-DF2 missed our pass mark (0.2 eV and 25%, with differences under 50% off and 85% right in sign). Trends between faces are barely tested. No measured case had a halogen, a precursor or a large ligand, or was on Mo or a compound.", "In all 26 whole reactions that were checked against tabulated enthalpies (of metal halides, carbonyls and RuO₄), all four methods put the way from the gaseous precursor to the film too far uphill, by a mean 1.6 to 1.9 eV a molecule (47% to 57% of the mean size). Their spread doesn't show this error, and how it's shared among the steps is unknown.", "That check is of clean faces. Among spectators only two values were checked, water's binding among O on Ru and CO's barrier to burning among O on Rh (with 0.44 of a layer, against the measured 0.5), and the mean absolute error was 0.18 eV (20% of the mean size) in rev-vdW-DF2, 0.33 (37%) in r²SCAN+rVV10, 0.18 (21%) in optB88-vdW and 0.27 (30%) in RPBE. These are too few for a pass.", "A lower arrangement may exist. A fragment that is no step's reactant has seldom had such a start.", "Of 161 random states and tops on covered faces, a search twice as long from another seed found one lower by over 0.1 eV for 29 (18%), by 1.12 eV at most, and only a higher one for 25. It found one for 1 of the 2 that had none.", "In 14 random cases with no spin in the narrower cells, VASP's r²SCAN+rVV10 gave the saddles' heights over their two ends within 0.008 eV of this program's on average (1.0% of their mean size), and 0.04 eV at worst."], "search": "The learned potential PET-MAD relaxed 64 starts, and then 48 changes to the lowest. Some were set aside, as it broke up (3 starts); one of the slab's atoms left its site (1 start). Another learned potential relaxed the lowest again. DFT relaxed 4 of the proposed structures.", "reaction": "Al(solid) + CH4(g) → AlH(CH3)*", "its_energy_eV": {"covered": {"rev-vdW-DF2": -0.47, "r²SCAN+rVV10": -0.42, "optB88-vdW": -0.69, "RPBE": 0.16, "range": "0.85 eV, 195% of their mean size (0.27 eV without RPBE)", "signs": "differ, but only by RPBE's"}}, "in_rev-vdW-DF2": {"bonded": "Al to 2 Al and 1 Sc; H to 1 Sc; Al to a spectator's N (×2)", "bonds_to_the_slab_Å": {"Al1–Al(s)": [3.15, 3.17], "Al1–Sc(s)": [3.31], "H6–Sc(s)": [2.04]}, "own_bonds_Å": {"Al1–C2": 1.98, "C2–H3": 1.1, "C2–H4": 1.1, "C2–H5": 1.1, "Al1–H6": 1.65}, "bader_charge_e": 0.84, "bader_charges_e": {"Al1": 2.35, "C2": -0.68, "H3": -0.03, "H4": -0.02, "H5": -0.02, "H6": -0.76}, "work_function_eV": {"the_layer_alone": 3.33, "with_it": 3.25}, "wavenumbers_cm-1": "78 95 176 205 318 412 542 610 616 660 890 1187 1406 1410 1701 2918 2981 2992", "to_the_nearest_spectators_Å": ["Al1–N(l) 1.91", "Al1–N(l) 1.92", "H6–H(l) 2.79"], "structure_Å": "Al1 0.00 0.00 2.64; C2 -0.06 0.69 4.49; H3 -0.10 -0.11 5.25; H4 0.83 1.30 4.73; H5 -0.93 1.34 4.66; H6 -0.05 1.26 1.56; Sc(s) 0.06 1.14 -0.47; Al(s) -1.46 -1.33 0.18; Al(s) 1.58 -1.29 0.21; N(l) 1.62 -0.94 2.27; N(l) -1.50 -1.14 2.25; H(l) -1.61 3.57 1.68"}, "notes": ["So that value says nothing of the layer's effect, and isn't given."], "run_times": ["a search for a fragment's layers with the learned potential PET-MAD (172 atoms): 4,775 s on 16 vCPUs (AMD EPYC).", "anneals by molecular dynamics, and relaxations with a learned potential, and not DFT (109 atoms): 135 s on one shared H100.", "relaxations with a learned potential, and not DFT, 2 runs (109 to 115 atoms): 1 to 2 s each on one shared H100.", "rev-vdW-DF2 relaxation of a slab in our DFT code, 9 runs (109 to 115 atoms): 47 to 578 s each on 16 vCPUs (AMD EPYC, Intel Xeon).", "rev-vdW-DF2 single point on a slab in our DFT code, with a search for lower electronic states, 3 runs (109 to 115 atoms): 21 to 385 s each on 16 vCPUs (AMD EPYC, Intel Xeon).", "a search for a fragment's poses with the learned potential PET-MAD (70 atoms): 200 s on 16 vCPUs (AMD EPYC).", "a search for a fragment's poses among spectators with the learned potential PET-MAD (115 atoms): 825 s on 16 vCPUs (AMD EPYC).", "r²SCAN+rVV10 single point on a slab in our DFT code, with a search for lower electronic states, 2 runs (109 to 115 atoms): 95 to 140 s each on 16 vCPUs (AMD EPYC).", "optB88-vdW single point on a slab in our DFT code, with a search for lower electronic states, 2 runs (109 to 115 atoms): 45 to 104 s each on 16 vCPUs (AMD EPYC, Intel Xeon).", "RPBE single point on a slab in our DFT code, with a search for lower electronic states, 2 runs (109 to 115 atoms): 31 to 35 s each on 16 vCPUs (AMD EPYC, Intel Xeon).", "rev-vdW-DF2 force constants of an adsorbate by finite differences in our DFT code (115 atoms): 415 s on 16 vCPUs (AMD EPYC)."]}